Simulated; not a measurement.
{"formula": "Ca5Sb2Te2", "space_group": "Cmce", "property": "effective masses", "method": {"name": "r²SCAN+rVV10 without spin–orbit coupling or phonons, as the bare bands' conductivity masses, averaged over each edge's carriers at 300 K", "program": "The DFT code and BoltzTraP2 26.3.1", "known_error": "In our tests against HSE06 with spin–orbit coupling, r²SCAN's mean masses were 8% off for the electrons of 12 semiconductors and 13% off for the holes of nine, which were mostly too light."}, "notes": ["A carrier's mass is the harmonic mean over directions.", "The distance to the next band is the least at one k-point, among the states within 0.1 eV of the edge.", "Spin–orbit coupling on its heavy atoms can change the masses markedly.", "The remaining notes are on the crystal's structure and ground state.", "Without spin–orbit coupling, a narrow gap in r²SCAN+rVV10 of a compound of Sb, Te, Hg or Tl can be too wide as well as too narrow.", "With spin–orbit coupling a gap in r²SCAN+rVV10 is usually too narrow, so it needn't be nearer the real one than the gap without."], "values": {"electron_mass_mₑ": 1.1, "electron_masses_by_direction_mₑ": {"along c": 0.68, "along b": 0.81, "along a": 14}, "electron_density_of_states_mass_mₑ": 2.1, "effective_density_of_conduction_states_at_300_K_per_cm3": 7.6e+19, "conduction_bottom_at": "Γ", "distance_to_the_next_conduction_band_eV": 0.02, "hole_mass_mₑ": 0.36, "hole_masses_by_direction_mₑ": {"along b": 0.24, "along c": 0.31, "along a": 0.94}, "hole_density_of_states_mass_mₑ": 0.44, "effective_density_of_valence_states_at_300_K_per_cm3": 7.3e+18, "valence_top_at": "Γ", "distance_to_the_next_valence_band_eV": 0.0}, "structure": {"cell": {"a": 15.425, "b": 8.492, "c": 8.535}, "sites": [["Ca", "4a", 0, 0, 0], ["Ca", "16g", 0.128, 0.1533, 0.3506], ["Sb", "8f", 0, 0.1542, 0.6547], ["Te", "8d", 0.2039, 0, 0]], "relaxed_in": "r²SCAN+rVV10", "starting_structure": "a calculated one from the Alexandria database"}, "ground_state": {"method": "r²SCAN+rVV10", "program": "dft", "energy_above_hull_meV_per_atom": 33, "magnetic_order": "none"}, "run_times": {"this_property": ["r²SCAN+rVV10 single point with band energies, 6 runs (18 atoms, 48 k-points): from 16 s (bands at 24 k-points) to 61 s (bands at 261 k-points) on 16 vCPUs (AMD EPYC), summing to 4.2 min.", "BoltzTraP2, band interpolation and Boltzmann transport (18 atoms, 6 bands, 573 irreducible k-points): 13 s on 4 vCPUs (AMD EPYC).", "Together these used 67 vCPU-minutes."]}}